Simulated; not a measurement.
{"formula": "Na3LiTi2O6", "space_group": "C2/m", "property": "effective masses", "method": {"name": "r²SCAN without spin–orbit coupling or phonons, as the bare bands' conductivity masses, averaged over each edge's carriers at 300 K", "program": "The DFT code and BoltzTraP2 26.3.1"}, "notes": ["A carrier's mass is the harmonic mean over directions.", "The distance to the next band is the least at one k-point, among the states within 0.1 eV of the edge.", "Coordinates of k are in the reciprocal axes of the conventional cell.", "The remaining notes are on the crystal's structure and ground state.", "In a wide-gap oxide of Ti, V, Nb, Ta, Mo or W, the gap in r²SCAN is typically 0 to 15% below the measured edge of absorption, by our tests."], "caution": "Some of these results are doubtful; see the notes after them.", "values": {"electron_mass_mₑ": 3.6, "electron_masses_by_direction_mₑ": {"at 2° from the normal to the bc plane": 3.0, "along b": 3.2, "at 2° from c": 5.1}, "electron_density_of_states_mass_mₑ": 3.5, "effective_density_of_conduction_states_at_300_K_per_cm3": 1.6e+20, "conduction_bottom_at": "zone-boundary point k = (0, 1, 0)", "distance_to_the_next_conduction_band_eV": 0.06, "hole_mass_mₑ": 2.2, "hole_masses_by_direction_mₑ": {"along a": 1.5, "along b": 1.5, "normal to the ab plane": 20}, "hole_density_of_states_mass_mₑ": 4.6, "effective_density_of_valence_states_at_300_K_per_cm3": 2.4e+20, "valence_top_at": "Γ", "distance_to_the_next_valence_band_eV": 0.0}, "structure": {"cell": {"a": 5.19, "b": 8.983, "c": 5.597, "beta": 108.09}, "sites": [["Na", "2a", 0, 0, 0], ["Na", "4g", 0, 0.342, 0], ["Li", "2d", 0, 0.5, 0.5], ["Ti", "4h", 0, 0.1676, 0.5], ["O", "4i", 0.2072, 0, 0.7014], ["O", "8j", 0.2481, 0.3193, 0.702]], "relaxed_in": "r²SCAN", "starting_structure": "a calculated one from the Alexandria database"}, "ground_state": {"method": "r²SCAN", "program": "dft", "energy_above_hull_meV_per_atom": 0, "magnetic_order": "none"}, "notes_on_the_results": {"on_the_method": {"known_error": "We have no test on bands as narrow as its electrons', whose masses depend strongly on the functional, and whose real carriers often hop as small polarons, while in our tests the holes' masses of nine semiconductors were 13% off HSE06's."}}, "run_times": {"this_property": ["r²SCAN single point with band energies (12 atoms, 84 k-points, bands at 129 k-points): 12 s on 4 vCPUs (Intel Xeon).", "r²SCAN single point with band energies, 4 runs (12 atoms, 84 k-points): from 5 s (bands at 320 k-points) to 10 s (bands at 259 k-points) on 16 vCPUs, summing to 30 s.", "BoltzTraP2, band interpolation and Boltzmann transport (12 atoms, 6 bands, 649 irreducible k-points): 13 s on 4 vCPUs (AMD EPYC).", "Together these used 9.7 vCPU-minutes."]}}